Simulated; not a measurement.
{"fragment": "PF2", "formula": "PF2", "face": "RuAl(110)", "about": "Part of a network of reactions for the thermal atomic layer deposition of RuAl on itself. The slab was cut from the crystal at rev-vdW-DF2's lattice (a = 2.993 Å), and is 6.3 Å thick, with its lowest 50% of atoms held and Al and Ru outermost. In rev-vdW-DF2 its surface energy is 42% above that of the lowest face that was tried, (100), at chemical potentials midway between those of the film's equilibria with its two neighbouring solids. In rev-vdW-DF2's tests of this slab with Cl, CO and an adatom, a finer k-mesh than the energies' moved an energy of adsorption by up to 0.007 eV (0.4%), a wider cell (where the site was the same) by 0.01 eV (0.6%), and more held layers by 0.05 eV (2.7%), where the percentages are of those energies' mean size. The clean slab has no moment in rev-vdW-DF2, but r²SCAN+rVV10 has a magnetic state that is 1 meV an atom lower, which isn't used.", "method": "Plane-wave PAW DFT. rev-vdW-DF2 made the structures and vibrations, from starts that learned potentials proposed, and r²SCAN+rVV10, optB88-vdW and RPBE are single points on those structures. optB88-vdW is close kin to rev-vdW-DF2, so their agreement shows little, and RPBE has no dispersion, so it binds large fragments too weakly. A star marks what is adsorbed. Each fragment is alone in its cell on a clean face, where a film that grows is crowded and rough. Energies are electronic, with no zero-point energy unless they say so. The slab is Al32Ru32, with its lowest 32 atoms held, in a cell of 1.01 nm² by 22.5 Å, with a dipole correction. Its k-mesh is 2×2 shifted for structures and 3×3 for energies, which are extrapolated from a Gaussian smearing of 0.2 eV. Each energy had a search for lower electronic states. rev-vdW-DF2's also tested for a magnet, and the other methods have spin only where it found one. Free molecules and solids were relaxed in rev-vdW-DF2 too, in cells and meshes of their own, and each method has one cutoff for them and the slab. Atoms count as bonded within 1.22 times the sum of their covalent radii plus 0.1 Å, and hollows of different stacking aren't told apart. Wavenumbers are with the slab held still, so by the reduced mass the stretch of a bond to one of its atoms is too low, by up to about half where that atom is much the lighter.", "search": "The learned potential PET-MAD relaxed 112 starts, which were made by docking it at random sites. It then tried 64 changes to the lowest. Another learned potential relaxed 144 more starts. DFT relaxed 2 of the proposed structures.", "known_errors": ["Against 9 binding energies of H, O and small molecules on Ru, Rh and Ir, derived from measurements, the mean absolute error was 0.33 eV (29% of the mean size) in rev-vdW-DF2, 0.49 (43%) in r²SCAN+rVV10, 0.33 (29%) in optB88-vdW and 0.29 (25%) in RPBE. In rev-vdW-DF2, all of them were too strong. RPBE's error is mostly that of NH₃ and two alkanes, which it binds too weakly or not at all. In rev-vdW-DF2, 7 differences between them of over 0.2 eV (0.61 on average) were 25% off, and 100% had the right sign. So rev-vdW-DF2 missed our pass mark (0.2 eV and 25%, with differences under 50% off and 85% right in sign). Trends between faces are barely tested. No measured case had a halogen, a precursor or a large ligand, or was on Mo or a compound.", "A random 75 early fragments were searched again, about three times as hard and from another seed. In rev-vdW-DF2 that found a state over 0.1 eV lower (3% of a mean formation energy) in 6 of them, by at most 0.8 eV. The larger ones among them had had about 50 to 65 starts on PET-MAD, where later ones have 112."], "first_starts_that_became_something_else_on_PET-MAD": {"PF* + F*": 26, "2 F* + P*": 13}, "formation_energy_eV": {"reaction": "2 HF(g) + PH3(g) → PF2* + 2.5 H2(g)", "rev-vdW-DF2": -3.08, "r²SCAN+rVV10": -3.37, "optB88-vdW": -3.08, "RPBE": -2.29, "range": "1.08 eV, 37% of their mean size (0.29 eV without RPBE)", "signs": "agree"}, "in_rev-vdW-DF2": {"bonded": "P to 2 Al and 2 Ru", "bonds_to_the_slab_Å": {"P2–Ru(s)": [2.25, 2.25], "P2–Al(s)": [2.81, 2.81]}, "own_bonds_Å": {"F1–P2": 1.61, "P2–F3": 1.62}, "bader_charge_e": -0.31, "bader_charges_e": {"F1": -0.8, "P2": 1.29, "F3": -0.8}, "work_function_eV": {"clean": 4.91, "with_it": 5.35}, "d_band_centre_of_the_bonded_atoms_when_clean_eV": -0.83, "largest_move_of_a_slab_atom_Å": 0.12, "wavenumbers_cm-1": "64 118 125 187 226 292 404 724 762", "poses_and_their_eV_above_it_on_the_structures_mesh": [["P to 2 Al and 2 Ru", 0.0], ["P to 1 Ru", 1.05]], "structure_Å": "F1 0.00 0.00 2.85; P2 0.96 -0.68 1.74; F3 1.92 -1.36 2.85; Al(s) -0.80 0.57 -0.06; Al(s) 2.72 -1.92 -0.06; Ru(s) 0.08 -1.92 0.09; Ru(s) 1.84 0.57 0.09"}, "run_times": ["a search for a fragment's poses with the learned potential PET-MAD (67 atoms): 564 s on 16 vCPUs (Intel Xeon).", "relaxations with a learned potential, and not DFT (67 atoms): 8 s on one shared H100.", "rev-vdW-DF2 relaxation of a slab, 3 runs (64 to 67 atoms): 22 to 46 s each on 16 vCPUs (AMD EPYC).", "rev-vdW-DF2 single point on a slab, with a search for lower electronic states, 3 runs (64 to 67 atoms): 40 to 566 s each on 16 vCPUs (AMD EPYC, Intel Xeon).", "r²SCAN+rVV10 single point on a slab, with a search for lower electronic states, 2 runs (64 to 67 atoms): 60 to 75 s each on 16 vCPUs (AMD EPYC).", "optB88-vdW single point on a slab, with a search for lower electronic states, 2 runs (64 to 67 atoms): 49 to 61 s each on 16 vCPUs (Intel Xeon).", "RPBE single point on a slab, with a search for lower electronic states, 2 runs (64 to 67 atoms): 22 to 105 s each on 16 vCPUs (Intel Xeon).", "rev-vdW-DF2 force constants of an adsorbate by finite differences in the DFT code (67 atoms): 160 s on 16 vCPUs (AMD EPYC)."]}